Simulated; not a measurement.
{"material": "amorphous In₄₂Sn₄₀W₁₈ oxide", "nominal_atomic_percent": {"In": 14.14, "O": 66.33, "Sn": 13.47, "W": 6.06}, "how_its_cells_were_made": "The learned potential PET-MAD-S 1.6 cooled 6 melts of about 99 atoms (starting temperature 3300 to 4200 K) at 73 to 93 K/ps, with its pressure corrected to DFT's, to 45% of their starting temperature, and then to 300 K in a few ps. VASP, in r²SCAN+rVV10 without spin, then relaxed each glass's atoms and volume at 0 K. Springs kept the hot anions from pairing. So fast a quench leaves more disorder than a real glass has, and the composition may really crystallise or unmix.", "cell": "Number 2 of 6. One cell's values scatter about the glass's.", "atoms_in_the_cell": {"In": 14, "O": 67, "Sn": 14, "W": 6}, "structure": {"method": "A learned potential's quench, last relaxed in r²SCAN+rVV10 by our DFT code.", "cubic_cell_side_angstrom": 10.992, "positions_angstrom": {"In": [[8.28, 3.69, 2.29], [5.17, 5.28, 0.83], [2.88, 2.0, 4.42], [1.96, 3.03, 0.04], [6.14, 3.69, 4.64], [5.72, 7.63, 7.17], [10.96, 10.03, 7.63], [2.68, 7.6, 8.71], [10.24, 7.88, 9.74], [6.71, 2.69, 10.14], [10.16, 8.56, 2.37], [0.25, 4.89, 8.31], [0.71, 7.45, 5.4], [4.68, 10.52, 9.94]], "O": [[4.79, 0.22, 2.74], [8.48, 3.7, 9.2], [0.11, 3.83, 10.09], [6.21, 3.46, 1.33], [0.08, 6.63, 2.51], [2.11, 5.65, 8.31], [0.6, 6.44, 10.73], [0.21, 1.4, 0.27], [4.6, 5.08, 5.2], [9.64, 6.11, 8.73], [2.15, 8.29, 6.7], [5.42, 1.27, 10.96], [2.05, 0.31, 3.47], [3.25, 2.67, 6.43], [10.12, 8.21, 6.63], [4.27, 9.01, 8.37], [8.79, 2.27, 0.82], [7.26, 5.08, 3.58], [4.51, 2.87, 3.56], [0.31, 9.03, 4.1], [8.25, 1.09, 9.72], [9.34, 9.75, 9.01], [0.94, 8.75, 9.03], [5.29, 3.18, 8.46], [10.19, 3.97, 3.41], [9.21, 5.05, 0.94], [5.4, 9.26, 0.74], [4.71, 8.91, 5.66], [3.93, 7.04, 0.56], [7.52, 7.22, 9.76], [10.92, 5.47, 5.67], [6.47, 4.88, 10.18], [6.46, 2.21, 6.01], [0.02, 1.1, 8.44], [9.78, 0.83, 3.44], [4.76, 6.8, 3.23], [3.33, 0.52, 8.05], [2.94, 1.76, 1.38], [8.23, 0.77, 7.17], [9.77, 10.69, 5.75], [8.42, 10.08, 1.52], [7.36, 9.18, 7.32], [3.71, 4.32, 10.69], [9.32, 2.98, 5.66], [7.06, 5.66, 7.52], [9.32, 7.85, 0.57], [7.43, 2.27, 3.6], [0.27, 10.18, 1.6], [4.53, 6.37, 8.35], [2.34, 6.76, 4.25], [7.34, 10.49, 4.85], [6.82, 9.76, 9.89], [6.03, 8.83, 3.08], [1.47, 10.94, 6.34], [1.07, 4.19, 1.54], [1.95, 4.11, 4.4], [6.6, 6.99, 1.45], [8.7, 7.99, 3.75], [4.26, 0.43, 5.53], [2.46, 2.92, 9.0], [7.0, 7.41, 5.52], [3.04, 9.02, 2.36], [2.84, 10.24, 10.77], [5.93, 0.4, 8.33], [3.55, 4.9, 2.25], [0.58, 3.41, 6.97], [0.75, 2.02, 4.91]], "Sn": [[3.78, 4.51, 8.73], [3.31, 9.91, 6.72], [9.92, 2.24, 9.88], [4.95, 1.93, 1.8], [5.45, 10.26, 4.32], [2.21, 10.8, 1.51], [1.7, 1.82, 7.54], [8.51, 8.86, 5.61], [4.91, 1.69, 7.16], [7.42, 8.62, 0.45], [0.34, 0.0, 4.48], [6.88, 7.02, 3.56], [9.72, 0.59, 1.46], [8.29, 1.28, 5.15]], "W": [[10.86, 3.74, 5.05], [4.48, 8.13, 1.86], [3.29, 5.3, 3.96], [7.81, 5.56, 9.08], [7.75, 10.66, 8.5], [10.95, 5.51, 1.13]]}}, "density": {"method": "The volume that VASP's r²SCAN+rVV10 gave after the learned potential's quench.", "known_error": "It was 4% from the measured density (root mean square) in 45 oxide glasses and dense films.", "g_per_cm3": 6.81}, "thermal_conductivity": {"method": "Calculated by the harmonic theory of Allen and Feldman, in r²SCAN+rVV10 without spin, by our plane-wave PAW DFT code. That relaxed the cell's atoms again at its volume, to 0.003 eV/Å, and found its force constants by perturbation theory, at 500 eV and Γ. They were interpolated to 4×4×4 wavevectors, with the long-ranged forces of the Born charges. A mode's diffusivity sums its couplings to the others by the heat flux, and we gave that sum's delta function a Gaussian's standard deviation of 1 meV, which is four spacings of the lower half of the modes. The modes have Bose–Einstein statistics, and the structure is frozen at every temperature. Anharmonicity, the long free paths of sound waves, any electrons' heat and a film's interfaces are left out.", "known_error": "It usually reads low, and it failed its check on films. For about 55 bulk oxide glasses at room temperature, it gave a median 0.8 of the measured value, and 0.65 to 1.1 for eight in ten. About a quarter of those were measured as diffusivities, which we multiplied by our own heat capacities. For 19 oxide and nitride films the median was 0.8 too, but that range was 0.5 to 1.6, and it predicted the changes between one laboratory's films no better than assuming none. In–Zn and In–Ga–Zn oxides read 0.45 to 0.75, and no oxide of Hf or Zr could be checked. Other temperatures are nearly unchecked, and the cold values can be much lower still, as Si₃N₄'s was at 100 K.", "at_300_k_w_per_m_k": 0.719, "along_x_y_and_z_at_300_k_w_per_m_k": [0.75, 0.754, 0.652], "by_temperature_w_per_m_k": {"100 K": 0.4, "150 K": 0.527, "200 K": 0.614, "250 K": 0.675, "300 K": 0.719, "400 K": 0.772, "500 K": 0.802, "600 K": 0.82}}, "dielectric_response": {"method": "Perturbation theory in r²SCAN+rVV10 by our DFT code, on a shifted 2×2×2 mesh, with the ions' part from the harmonic modes at Γ. One soft mode can dominate that part in a cell.", "known_error": "These weren't themselves checked against measurements. In 356 oxide cells both constants were a median 2% above those of a method in VASP, whose static constant erred by about 25% against measured oxides. That one was 1.6 to 1.8 times too high for five of nine films with much La or Zr, and only 0.4 to 0.6 of the four highest measured constants, those of Nb₂O₅, SrTa₂O₆, LaLuO₃ and a bismuth borate.", "electronic_dielectric_constant": 4.27, "static_dielectric_constant": 15.2, "mean_born_charges_e": {"In": 3.5, "O": -2.11, "Sn": 4.15, "W": 5.74}}, "run_times": ["r²SCAN+rVV10 relaxation, perturbation theory with a field and Allen–Feldman sums in our DFT code (101 atoms): 665 s on 16 vCPUs (AMD EPYC)."]}